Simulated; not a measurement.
{"formula": "CoTaTe3", "space_group": "P2_1/m", "property": "Bader charges", "method": {"name": "r²SCAN+rVV10, with Bader's analysis of the density", "program": "our DFT code", "known_error": "In our tests on over 100 crystals, our DFT code's and VASP's mean charges of an element differed by 0.01 e in the median, and by about 0.3 e at most, in perchlorates, where our DFT code's match a calculation with all the electrons."}, "notes": ["Sites are numbered by element in the order of the structure's list, and are given only where an element's atoms differ by 0.05 e or more.", "A Bader charge is not an oxidation state: in a salt it's usually smaller, and in an alloy it also counts how the atoms share the space.", "Our own script averages the atoms' charges, and gives any maximum of the density on a bond between two like atoms of a non-metal or metalloid to those atoms.", "Electrons between the atoms, as in an electride, count as an atom's unless the density has a maximum there.", "The values leave out spin–orbit coupling.", "The remaining notes are on the crystal's structure and ground state.", "r²SCAN+rVV10 can give a metal moments that are too large, or that the real one lacks, and can choose the wrong order."], "caution": "The crystal's structure or ground state is in some doubt; see the notes after the results.", "values": {"mean_charges_e": {"Co": 0.08, "Ta": 1.38, "Te": -0.49}, "charges_of_unlike_sites_e": {"Te1": -0.36, "Te2": -0.49, "Te3": -0.61}, "mean_basin_volumes_Å3": {"Co": 13.4, "Ta": 15.0, "Te": 33.6}}, "structure": {"cell": {"a": 7.5, "b": 3.631, "c": 10.287, "beta": 112.66}, "sites": [["Co", "2e", 0.0198, 0.25, 0.4124], ["Ta", "2e", 0.9709, 0.25, 0.7971], ["Te", "2e", 0.2389, 0.25, 0.6771], ["Te", "2e", 0.3114, 0.25, 0.3419], ["Te", "2e", 0.785, 0.25, -0.0005]], "relaxed_in": "r²SCAN+rVV10", "starting_structure": "a calculated one, made by putting other elements into a structure from the Materials Project or the Crystallography Open Database and relaxing it with the learned potential PET-OMat"}, "ground_state": {"method": "r²SCAN+rVV10", "program": "our DFT code", "energy_above_hull_meV_per_atom": 44, "magnetic_order": "antiferromagnetic", "kind_of_order_is_decided_in_this_method": false}, "notes_on_the_results": {"notes": ["The remaining notes are on the crystal's structure and ground state.", "The magnetic order is undecided, since the lowest states are too close to rank with confidence."]}, "run_times": {"this_property": ["Our DFT code, r²SCAN+rVV10 single point with Bader charges (20 atoms, 168 k-points, spin-polarised): 92 s on 16 vCPUs (AMD EPYC)."]}}